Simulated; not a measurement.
{"formula": "HfGeTe4", "space_group": "Cmc2_1", "property": "orbital make-up of the electronic states", "method": {"name": "r²SCAN+rVV10, with Löwdin's projections of the states", "program": "our DFT code", "known_error": "In our tests on 61 crystals, our DFT code and VASP agreed within 0.05 eV on a centre and 1 point on a share nine times in ten, but another choice of orbitals often changes a share by 10 to 60% of itself, and typically moves a centre by 0.1 eV, or by 0.3 for an early metal's d and 0.7 for a metal's p."}, "notes": ["Our DFT code projects the states on free atoms' orbitals, made orthogonal by Löwdin's method, and our own script averages over energy, so counts and shares are approximate.", "A shell's centre is the mean energy of the middle 80% of its filled states, over all its element's atoms, and its marks are the means around their 10% and 90% points. Its count includes its share of the bonds, so a formally empty shell has one too.", "Energies are from the valence-band top, and states are counted down to −17 eV. A shell may have gaps between its marks, so its centre is a mean and needn't be a level. Weight in a distant band can pull a mark far out, and the centre too.", "The shares of the highest filled and the lowest empty state are means over any states that are degenerate with them. Those within 0.3 eV can differ, since a flatter band nearby can outweigh that state.", "The rest of the states lies in shells that aren't named, such as most elements' outer s, or in no orbital, as between the atoms. Most metals' empty p shells aren't projected on, so their neighbours' counts and shares take in part of that weight.", "These states are calculated without spin–orbit coupling, which would split Hf 5d and Te 5p.", "The remaining notes are on the crystal's structure and ground state.", "With spin–orbit coupling a gap in r²SCAN+rVV10 is usually too narrow, so it needn't be nearer the real one than the gap without."], "caution": "The crystal's structure or ground state is in some doubt; see the notes after the results.", "values": {"filled_shells": {"Hf 5d": {"electrons_per_atom": 3.0, "centre_eV": null, "lower_mark_eV": null, "upper_mark_eV": -1.0}, "Ge 4s": {"electrons_per_atom": 1.6, "centre_eV": -8.35, "lower_mark_eV": -12.5, "upper_mark_eV": -3.2}, "Ge 4p": {"electrons_per_atom": 2.4, "centre_eV": null, "lower_mark_eV": null, "upper_mark_eV": -1.3}, "Te 5s": {"electrons_per_atom": 1.8, "centre_eV": -11.31, "lower_mark_eV": -13.2, "upper_mark_eV": -6.8}, "Te 5p": {"electrons_per_atom": 4.2, "centre_eV": -2.94, "lower_mark_eV": -5.7, "upper_mark_eV": -1.1}}, "shares_within_0.3_eV_of_the_valence_band_top_percent": {"Te 5p": 61, "Hf 5d": 22, "Ge 4p": 10, "Ge 4s": 4, "Te 5s": 1, "the rest": 2}, "shares_within_0.3_eV_of_the_conduction_band_bottom_percent": {"Te 5p": 41, "Hf 5d": 38, "Ge 4p": 8, "Te 5s": 4, "Ge 4s": 3, "the rest": 6}, "shares_of_the_highest_filled_state_percent": {"Te 5p": 62, "Hf 5d": 21, "Ge 4p": 9, "Ge 4s": 4, "Te 5s": 1, "the rest": 2}, "shares_of_the_lowest_empty_state_percent": {"Hf 5d": 43, "Te 5p": 39, "Ge 4p": 5, "Te 5s": 4, "Ge 4s": 3, "the rest": 6}}, "structure": {"cell": {"a": 3.996, "b": 16.154, "c": 11.028}, "sites": [["Hf", "4a", 0, 0.1531, 0], ["Ge", "4a", 0, 0.2716, 0.1893], ["Te", "4a", 0, 0.1208, 0.7276], ["Te", "4a", 0, 0.2231, 0.4237], ["Te", "4a", 0, 0.3982, 0.6869], ["Te", "4a", 0, 0.4805, 0.4696]], "relaxed_in": "r²SCAN+rVV10", "starting_structure": "a measured one from the Crystallography Open Database"}, "ground_state": {"method": "r²SCAN+rVV10", "program": "our DFT code", "energy_above_hull_meV_per_atom": 0, "magnetic_order": "none"}, "notes_on_the_results": {"notes": ["Part of Hf 5d lies far down, among the s bands, which pull its lower mark down to −8.9 eV, and can pull its centre too, which comes out at −2.88 eV, so neither is given as a value.", "Part of Ge 4p lies far down, among the s bands, which pull its lower mark down to −11.0 eV, and can pull its centre too, which comes out at −4.05 eV, so neither is given as a value.", "The remaining notes are on the crystal's structure and ground state.", "In r²SCAN+rVV10, a gap as narrow as this crystal's is often half the real one, or less."]}, "run_times": {"this_property": ["Our DFT code, r²SCAN+rVV10 single point with density of states (12 atoms, 192 k-points, 980-point k-mesh for the density of states): 2.9 min on 16 vCPUs (Intel Xeon)."]}}